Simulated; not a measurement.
{"formula": "LiSbO3", "space_group": "Pnna", "property": "relaxed structure and formation energy", "method": {"name": "r²SCAN", "program": "dft", "known_error": "On oxides and halides in our tests, it missed measured formation enthalpies by 0.07 eV per atom and volumes by 1% on average. Its competing phases and elements may have used one too. Put on one zero, their energies agreed within 0.13 meV per atom in nine of ten, but about one magnetic run in fifty ended in another state."}, "notes": ["A learned potential took the relaxation's first steps, and DFT finished it. No distortion of lower symmetry was looked for, except any that an order of spins or orbitals brings, so the crystal may be unstable against one.", "The values with spin–orbit coupling rest on a further run, with no atom moved. All the others leave it out.", "The hull is built from a list of measured and predicted phases of these elements, in the same method. Most of those were relaxed by a learned potential and then loosely by DFT, which in a few left the potential's cell as it was.", "A label such as O1 counts that element's sites, in the structure's order.", "The formation energy is relative to bcc Li, rhombohedral Sb and O₂ molecules.", "The gap in r²SCAN is typically 20 to 30% too narrow, by our tests."], "structure": {"cell": {"a": 5.197, "b": 4.892, "c": 8.522}, "sites": [["Li", "4c", 0.25, 0, 0.1919], ["Sb", "4c", 0.25, 0, 0.5948], ["O", "4d", 0.5915, 0.25, 0.25], ["O", "8e", 0.0752, 0.2071, 0.4192]], "relaxed_in": "r²SCAN", "before_relaxation": {"source": "a measured one from the Crystallography Open Database", "space_group": "Pnna", "cell": {"a": 5.182, "b": 4.901, "c": 8.489}, "sites": [["Li", "4c", 0.25, 0, 0.199], ["Sb", "4c", 0.25, 0, 0.5955], ["O", "4d", 0.591, 0.25, 0.25], ["O", "8e", 0.076, 0.206, 0.415]]}}, "values": {"formation_energy_eV_per_atom": -1.853, "energy_above_hull_meV_per_atom": 0, "cohesive_energy_eV_per_atom": 4.38, "band_gap_eV": 3.18, "gap_is_direct": true, "least_direct_gap_eV": 3.18, "density_g_per_cm3": 5.42, "volume_Å3_per_atom": 10.83, "magnetic_order": "none", "formation_energy_with_spin_orbit_eV_per_atom": -1.845, "band_gap_with_spin_orbit_eV": 3.19, "least_direct_gap_with_spin_orbit_eV": 3.19, "dimensions_of_bonding": 3, "is_polar": false, "nearest_neighbours_Å": {"Li–O": 1.94, "Sb–O": 1.97}, "neighbours": {"Li": "6 O (2 at 1.94, 2 at 2.21 and 2 at 2.37 Å, the nearest two 122° apart) [LiO₆ octahedron, uneven bonds, angles 70 to 122°]", "Sb": "6 O (2 at 1.97, 2 at 1.98 and 2 at 2.02 Å) [SbO₆ octahedron, angles 80 to 96°]", "O1": "2 Sb at 1.98 Å (131° apart) and 2 Li at 2.21 Å", "O2": "2 Li at 1.94 and 2.37 Å and 2 Sb at 1.97 and 2.02 Å"}, "shortest_distances_of_other_pairs_Å": {"Li–Li": 2.64, "Sb–Sb": 3.06, "Li–Sb": 3.17}, "lowest_mixture_of_other_formulas": [{"formula": "LiSb3O8", "space_group": "P2_1/c", "share_of_atoms": 0.6, "formation_energy_eV_per_atom": -1.656, "structure_is_from": "the Materials Project"}, {"formula": "Li3SbO4", "space_group": "P2/c", "share_of_atoms": 0.4, "formation_energy_eV_per_atom": -2.022, "structure_is_from": "the Materials Project"}], "energy_above_that_mixture_meV_per_atom": -51}, "measured": ["Measured at an unlisted temperature: a = 5.182 Å, b = 4.901 Å and c = 8.489 Å (Fourquet et al., Materials Research Bulletin, 1989; COD 1000141). The relaxed volume is 0.5% larger. In the measured cell, the relaxed fractional coordinates put every atom within 0.06 Å of its measured place.", "Measured: volume 10.78 Å³/atom (diffraction)."], "notes_on_the_results": {"notes": ["Through its 6 O, Li shares faces with 2 Li, edges with 3 Sb, and corners with 6 Sb. Through its 6 O, Sb shares edges with 3 Li and 2 Sb, and corners with 6 Li and 2 Sb (Sb–O–Sb 131°).", "Another structure of this formula, one from the Materials Project in space group C2/m, lies 16 meV per atom above the crystal.", "The relaxed crystal is itself among the listed phases, one from the Materials Project, and the Materials Project or the COD lists a sample in its space group.", "No moments survive from a start with parallel spins.", "The band gap is direct, at Γ."]}, "run_times": {"relaxation_and_ground_state": ["r²SCAN single point, 3 runs (20 atoms): from 8 s (48 k-points, spin-polarised) to 17 s (180 k-points) on 4 vCPUs, summing to 33 s.", "r²SCAN relaxation (20 atoms, 48 k-points, 5 steps): 20 s on 4 vCPUs (Intel Xeon Platinum 8488C).", "r²SCAN single point with band energies (20 atoms, 48 k-points, bands at 86 k-points): 8 s on 16 vCPUs (AMD EPYC).", "r²SCAN single point with band energies (20 atoms, 48 k-points, bands at 4 k-points): 12 s on 4 vCPUs (AMD EPYC).", "r²SCAN+SOC single point with band energies (20 atoms, 36 k-points, bands at 12 k-points): 13 s on 16 vCPUs (AMD EPYC).", "Together these used 9.9 vCPU-minutes."]}}